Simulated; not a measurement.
{"formula": "SrCuSi", "space_group": "P6_3/mmc", "property": "relaxed structure and formation energy", "method": {"name": "r²SCAN", "program": "dft", "known_error": "On alloys and other crystals with few anions or none in our tests, it missed measured formation enthalpies by 0.05 eV per atom and volumes by 1.5% on average. Its competing phases and elements may have used any of our builds. Put on one zero, their energies agreed within 0.13 meV per atom in nine of ten, but about one magnetic run in fifty ended in another state."}, "notes": ["A learned potential took the relaxation's first steps, and DFT finished it. No distortion of lower symmetry was looked for, except any that an order of spins or orbitals brings, so the crystal may be unstable against one.", "The hull is built from a list of measured and predicted phases of these elements, in the same method. Most of those were relaxed by a learned potential and then loosely by DFT, which in a few left the potential's cell as it was.", "In our tests the cohesive energies of 22 transition metals missed by 0.4 eV per atom on average, and a compound carries its elements' errors in proportion.", "The states at the Fermi level are averaged over about 0.1 eV.", "The formation energy is relative to fcc Sr (ferromagnetic in r²SCAN, unlike the real metal; the moments lower that metal by about 8 meV per Sr atom), fcc Cu and diamond Si.", "The relaxed crystal is itself among the listed phases, one from the Materials Project."], "caution": "Some of these results are doubtful; see the notes after them.", "values": {"formation_energy_eV_per_atom": -0.383, "energy_above_hull_meV_per_atom": 31, "cohesive_energy_eV_per_atom": 3.84, "band_gap_eV": 0.0, "states_at_fermi_level_per_eV_per_atom": 0.61, "unenhanced_sommerfeld_coefficient_mJ_per_K2_per_mol_of_atoms": 1.44, "density_g_per_cm3": 4.39, "volume_Å3_per_atom": 22.62, "magnetic_order": "none", "dimensions_of_bonding": 3, "is_polar": false, "nearest_neighbours_Å": {"Cu–Si": 2.36, "Sr–Cu": 3.33}, "neighbours": {"Sr": "6 Cu at 3.33 Å, 6 Si at 3.33 Å and 6 Sr at 4.08 Å", "Cu": "3 Si at 2.36 Å and 6 Sr at 3.33 Å", "Si": "3 Cu at 2.36 Å and 6 Sr at 3.33 Å"}, "lowest_mixture_of_other_formulas": [{"formula": "Sr2Cu3Si2", "space_group": "R-3m", "share_of_atoms": 0.7, "formation_energy_eV_per_atom": -0.369, "structure_is_from": "our own calculations"}, {"formula": "Sr2CuSi3", "space_group": "Fmmm", "share_of_atoms": 0.2, "formation_energy_eV_per_atom": -0.549, "structure_is_from": "OQMD"}, {"formula": "Sr2Si", "space_group": "Pnma", "share_of_atoms": 0.1, "formation_energy_eV_per_atom": -0.463, "structure_is_from": "the Materials Project"}], "energy_above_that_mixture_meV_per_atom": 31}, "structure": {"cell": {"a": 4.082, "c": 9.402}, "sites": [["Sr", "2a", 0, 0, 0], ["Cu", "2c", "1/3", "2/3", 0.25], ["Si", "2d", "1/3", "2/3", 0.75]], "relaxed_in": "r²SCAN", "before_relaxation": {"source": "a calculated one from the Materials Project", "space_group": "P6_3/mmc", "cell": {"a": 4.089, "c": 9.365}, "sites": [["Sr", "2a", 0, 0, 0], ["Cu", "2c", "1/3", "2/3", 0.25], ["Si", "2d", "1/3", "2/3", 0.75]]}}, "notes_on_the_results": {"notes": ["Another structure of this formula, one from the Materials Project in space group P-6m2, lies 5 meV per atom above the crystal, which counts as a tie, and has nearly the same volume.", "No lower state came from starting with parallel or opposed spins."]}, "run_times": {"relaxation_and_ground_state": ["The learned potential PET-MAD, first guess at the structure, which DFT may not use (6 atoms): 15 s on 4 vCPUs (AMD EPYC).", "r²SCAN single point, 11 runs: from 4 s (6 atoms, 324 k-points, light settings) to 36 s (12 atoms, 200 k-points, spin-polarised, light settings) on 4 vCPUs, summing to 2.3 min.", "r²SCAN relaxation, 2 runs (6 atoms, 4 steps): 8 s (324 k-points) and 14 s (864 k-points) on 4 vCPUs (Intel Xeon).", "r²SCAN single point with band energies (6 atoms, 500 k-points, bands at 138 k-points): 7 s on 4 vCPUs (AMD EPYC 9R45).", "Together these used 12 vCPU-minutes."]}}